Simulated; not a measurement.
{"formula": "VRh3Al2", "space_group": "P4/mmm", "property": "Bader charges", "method": {"name": "r²SCAN, with Bader's analysis of the density", "program": "our DFT code", "known_error": "In our tests on over 100 crystals, our DFT code's and VASP's mean charges of an element differed by 0.01 e in the median, and by about 0.3 e at most, in perchlorates, where our DFT code's match a calculation with all the electrons."}, "notes": ["Sites are numbered by element in the order of the structure's list, and are given only where an element's atoms differ by 0.05 e or more.", "A Bader charge is not an oxidation state: in a salt it's usually smaller, and in an alloy it also counts how the atoms share the space.", "Our own script averages the atoms' charges, and gives any maximum of the density on a bond between two like atoms of a non-metal or metalloid to those atoms.", "Electrons between the atoms, as in an electride, count as an atom's unless the density has a maximum there.", "The remaining notes are on the crystal's structure and ground state.", "r²SCAN can give a metal moments that are too large, or that the real one lacks, and can choose the wrong order."], "caution": "The crystal's structure or ground state is in some doubt; see the notes after the results.", "structure": {"cell": {"a": 2.882, "c": 9.668}, "sites": [["V", "1a", 0, 0, 0], ["Rh", "1d", 0.5, 0.5, 0.5], ["Rh", "2h", 0.5, 0.5, 0.1793], ["Al", "2g", 0, 0, 0.3386]], "relaxed_in": "r²SCAN", "starting_structure": "a calculated one from the Alexandria database"}, "values": {"mean_charges_e": {"V": 1.14, "Rh": -1.78, "Al": 2.09}, "charges_of_unlike_sites_e": {"Rh1": -2.09, "Rh2": -1.62}, "mean_basin_volumes_Å3": {"V": 10.1, "Rh": 20.1, "Al": 4.9}}, "ground_state": {"method": "r²SCAN", "program": "our DFT code", "energy_above_hull_meV_per_atom": 24, "magnetic_order": "antiferromagnetic"}, "notes_on_the_results": {"notes": ["The remaining notes are on the crystal's structure and ground state.", "In its magnetic order, a distortion shifts atoms by up to 0.04 Å, which is averaged out in the structure that is given."]}, "run_times": {"this_property": ["Our DFT code, r²SCAN single point with Bader charges (24 atoms, 288 k-points, spin-polarised): 88 s on 16 vCPUs (Intel Xeon)."]}}